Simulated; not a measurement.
{"series": "Al(N(CH3)3)*, on the clean faces of conductors", "what_changes": "the face", "about": "These values are gathered from the members' own records, and the series may have further members that aren't given here. A pair of members is compared in the methods that have both. The methods disagree on it if two put it in opposite orders, each by more than any stated margin, and it's otherwise too close to tell if one is within that margin. Signs are counted likewise. A percentage is null where the mean size is within the margin. Agreement between methods doesn't show that they're right.", "quantities": [{"quantity": "the energy of Al(solid) + 3 CH4(g) + NH3(g) → Al(N(CH3)3)* + 3 H2(g), in eV", "methods_and_checks": ["Plane-wave PAW DFT. rev-vdW-DF2 made the structures and vibrations, from starts that learned potentials proposed, and r²SCAN+rVV10, optB88-vdW and RPBE are single points on those structures. optB88-vdW is close kin to rev-vdW-DF2, so their agreement shows little, and RPBE has no dispersion, so it binds large fragments too weakly. A star marks what is adsorbed. Each fragment is alone in its cell on a clean face, where a film that grows is crowded and rough. Energies are electronic, with no zero-point energy unless they say so. Against 9 binding energies of H, O and small molecules on Ru, Rh and Ir, derived from measurements, the mean absolute error was 0.33 eV (29% of the mean size) in rev-vdW-DF2, 0.49 (43%) in r²SCAN+rVV10, 0.33 (29%) in optB88-vdW and 0.29 (25%) in RPBE. In rev-vdW-DF2, all of them were too strong. RPBE's error is mostly that of NH₃ and two alkanes, which it binds too weakly or not at all. In rev-vdW-DF2, 7 differences between them of over 0.2 eV (0.61 on average) were 25% off, and 100% had the right sign. So rev-vdW-DF2 missed our pass mark (0.2 eV and 25%, with differences under 50% off and 85% right in sign). Trends between faces are barely tested. No measured case had a halogen, a precursor or a large ligand, or was on Mo or a compound. In all 26 whole reactions that were checked against tabulated enthalpies (of metal halides, carbonyls and RuO₄), all four methods put the way from the gaseous precursor to the film too far uphill, by a mean 1.6 to 1.9 eV a molecule (47% to 57% of the mean size). Their spread doesn't show this error, and how it's shared among the steps is unknown."], "members": [{"member": "Al₃Sc(111)", "rev-vdW-DF2": 1.62, "r²SCAN+rVV10": 1.74, "optB88-vdW": 1.49, "RPBE": 2.84}, {"member": "Al₃Ta(110)", "rev-vdW-DF2": 2.25, "r²SCAN+rVV10": 2.59, "optB88-vdW": 2.17, "RPBE": 3.36}, {"member": "Al₃Ti(110)", "rev-vdW-DF2": 1.77, "r²SCAN+rVV10": 1.93, "optB88-vdW": 1.7, "RPBE": 2.94}, {"member": "Co(0001)", "rev-vdW-DF2": 0.89, "r²SCAN+rVV10": 1.35, "optB88-vdW": 0.77, "RPBE": 2.36}, {"member": "CoAl(110)", "rev-vdW-DF2": 0.6, "r²SCAN+rVV10": 0.67, "optB88-vdW": 0.52, "RPBE": 1.92}, {"member": "Cu(111)", "rev-vdW-DF2": 1.63, "r²SCAN+rVV10": 1.8, "optB88-vdW": 1.49, "RPBE": 3.02}, {"member": "D0₂₃-ZrAl₃(110)", "rev-vdW-DF2": 1.83, "r²SCAN+rVV10": 2.03, "optB88-vdW": 1.76, "RPBE": 2.95}, {"member": "Ir(111)", "rev-vdW-DF2": -0.48, "r²SCAN+rVV10": -0.5, "optB88-vdW": -0.6, "RPBE": 1.02}, {"member": "IrAl(110)", "rev-vdW-DF2": 0.17, "r²SCAN+rVV10": 0.16, "optB88-vdW": 0.09, "RPBE": 1.49}, {"member": "Mo(110)", "rev-vdW-DF2": 0.66, "r²SCAN+rVV10": 0.8, "optB88-vdW": 0.54, "RPBE": 1.94}, {"member": "Ni(111)", "rev-vdW-DF2": 0.55, "r²SCAN+rVV10": 0.98, "optB88-vdW": 0.41, "RPBE": 2.06}, {"member": "NiAl(100)", "rev-vdW-DF2": 0.9, "r²SCAN+rVV10": 1.12, "optB88-vdW": 0.76, "RPBE": 2.01}, {"member": "NiAl(110)", "rev-vdW-DF2": 1.42, "r²SCAN+rVV10": 1.52, "optB88-vdW": 1.33, "RPBE": 2.71}, {"member": "Ni₂Al₃(10-11)", "rev-vdW-DF2": 1.52, "r²SCAN+rVV10": 1.8, "optB88-vdW": 1.39, "RPBE": 2.56}, {"member": "Pt(111)", "rev-vdW-DF2": -1.02, "r²SCAN+rVV10": -1.05, "optB88-vdW": -1.18, "RPBE": 0.55}, {"member": "Rh(111)", "rev-vdW-DF2": -0.11, "r²SCAN+rVV10": 0.01, "optB88-vdW": -0.24, "RPBE": 1.41}, {"member": "RhAl(110)", "rev-vdW-DF2": 0.55, "r²SCAN+rVV10": 0.66, "optB88-vdW": 0.46, "RPBE": 1.89}, {"member": "Ru(0001)", "rev-vdW-DF2": 0.19, "r²SCAN+rVV10": 0.3, "optB88-vdW": 0.09, "RPBE": 1.65}, {"member": "RuAl(100)", "rev-vdW-DF2": 2.88, "r²SCAN+rVV10": 3.45, "optB88-vdW": 2.73, "RPBE": 3.86}, {"member": "RuAl(110)", "rev-vdW-DF2": 0.49, "r²SCAN+rVV10": 0.62, "optB88-vdW": 0.39, "RPBE": 1.85}, {"member": "W(110)", "rev-vdW-DF2": 0.48, "r²SCAN+rVV10": 0.5, "optB88-vdW": 0.38, "RPBE": 1.74}, {"member": "γ-TiAl(110)", "rev-vdW-DF2": 1.55, "r²SCAN+rVV10": 1.73, "optB88-vdW": 1.47, "RPBE": 2.84}, {"member": "η₂-CuAl(001)", "rev-vdW-DF2": 1.68, "r²SCAN+rVV10": 2.08, "optB88-vdW": 1.49, "RPBE": 2.88}, {"member": "θ-CuAl₂(001)", "rev-vdW-DF2": 1.89, "r²SCAN+rVV10": 2.23, "optB88-vdW": 1.77, "RPBE": 2.9}, {"member": "θ-CuAl₂(101)", "rev-vdW-DF2": 1.49, "r²SCAN+rVV10": 1.59, "optB88-vdW": 1.44, "RPBE": 2.68}], "agreement": {"margin": 0.05, "all methods but RPBE": {"on_each_member's_sign": {"agree": 24, "disagree": 0, "too_close_to_tell": 1}, "on_each_pair's_order": {"agree": 271, "disagree": 5, "too_close_to_tell": 24}}, "all methods": {"on_each_member's_sign": {"agree": 22, "disagree": 3}, "on_each_pair's_order": {"agree": 261, "disagree": 11, "too_close_to_tell": 28}}, "r²SCAN+rVV10 against rev-vdW-DF2": {"on_each_member's_sign": {"agree": 24, "disagree": 0, "too_close_to_tell": 1}, "on_each_pair's_order": {"agree": 282, "disagree": 3, "too_close_to_tell": 15}, "mean_difference": 0.188, "mean_absolute_difference_as_percent_of_the_mean_size": 16.9, "mean_absolute_difference_in_changes_between_members_as_percent_of_their_mean_size": 17.2}, "optB88-vdW against rev-vdW-DF2": {"on_each_member's_sign": {"agree": 25, "disagree": 0}, "on_each_pair's_order": {"agree": 278, "disagree": 0, "too_close_to_tell": 22}, "mean_difference": -0.111, "mean_absolute_difference_as_percent_of_the_mean_size": 9.7, "mean_absolute_difference_in_changes_between_members_as_percent_of_their_mean_size": 3.7}, "RPBE against rev-vdW-DF2": {"on_each_member's_sign": {"agree": 22, "disagree": 3}, "on_each_pair's_order": {"agree": 273, "disagree": 5, "too_close_to_tell": 22}, "mean_difference": 1.28, "mean_absolute_difference_as_percent_of_the_mean_size": 111.9, "mean_absolute_difference_in_changes_between_members_as_percent_of_their_mean_size": 19.0}}}]}